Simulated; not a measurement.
{"formula": "Ca2Nb2O7", "space_group": "Fd-3m", "property": "core-level shift in X-ray photoemission", "of": {"line": "O 1s", "reference": "IrO₂, in space group 136"}, "method": {"name": "r²SCAN without spin–orbit coupling, with a core electron taken out of one atom in a supercell of 88 atoms, and the valence electrons relaxed (ΔSCF). Our own script subtracts the reference crystal's result", "program": "VASP 6.6.1, with our DFT code and pydefect 0.10.1 for a charged supercell's images", "known_error": "In our tests on 16 lines of oxides with a gap, 11 shifts were 0.4 to 1.5 eV above the measured ones, by 1.1 on average, and the others, which were Ti's and those of the narrow-gap Bi₂O₂Se, were up to 0.8 below them."}, "notes": ["The hole leaves the supercell charged. The screening part includes a correction of +0.38 eV for its periodic images, with the electrons' permittivity of 5.1 that our DFT code gives in r²SCAN.", "Counted from the valence band's top, as the known error's measurements of such crystals are too, a shift tells as much of that top as of the atom's charge. Counted from the Fermi level, as most spectra are, the line would lie higher by up to that top's real distance from the conduction band. The top is r²SCAN's, whose error differs between kinds of state, so a small shift between two crystals with unlike tops may be the functional's.", "The sites of O are numbered as the structure lists them, and a value without a site is the mean over its atoms.", "A positive shift is a higher binding energy than the reference's. The initial-state part is from the level's depth in the ground state, and the screening part is positive where the hole is screened less well than in the reference. Satellites, vibrations and surfaces are left out.", "The level's depth is from the crystal's own cell, and the screening part from two runs of the supercell with the same settings, with the hole and without. There the hole's atom is a species of its own, and the others may have softer PAW files.", "The reference was calculated at its measured structure.", "The remaining notes are on the crystal's structure and ground state.", "A real form can lie above another if it is made at high pressure or temperature. DFT can also misrank two forms, as r²SCAN puts rutile above anatase, and hcp Co above bcc.", "The gap in r²SCAN is typically 20 to 30% too narrow, by our tests."], "structure": {"origin_choice": 2, "cell": {"a": 10.435}, "sites": [["Ca", "16c", 0, 0, 0], ["Nb", "16d", 0.5, 0.5, 0.5], ["O", "8a", 0.125, 0.125, 0.125], ["O", "48f", 0.4325, 0.125, 0.125]], "relaxed_in": "r²SCAN", "starting_structure": "a calculated one from the Materials Project"}, "values": {"binding_energy_from_the_valence_band_top_eV": 528.76, "binding_energy_shift_eV": -1.24, "initial_state_part_eV": -2.48, "screening_part_eV": 1.24, "binding_energy_from_the_valence_band_top_by_site_eV": {"O1": 526.78, "O2": 529.09}, "binding_energy_shift_by_site_eV": {"O1": -3.22, "O2": -0.91}, "initial_state_part_by_site_eV": {"O1": -4.72, "O2": -2.11}, "screening_part_by_site_eV": {"O1": 1.5, "O2": 1.2}, "counted_from": "the valence band's top", "reference_counted_from": "the Fermi level"}, "ground_state": {"method": "r²SCAN", "program": "our DFT code", "energy_above_hull_meV_per_atom": 40, "magnetic_order": "none"}, "notes_on_the_results": {"notes": ["The remaining notes are on the crystal's structure and ground state.", "The crystal lies 40 meV per atom above another structure of this formula, in space group Pna2_1."]}, "run_times": {"this_property": ["Our DFT code, r²SCAN DFPT permittivity and Born charges with their ground state (22 atoms, 4×4×4 k-mesh, 4×4×4 k-mesh for the density and further k-points of its own for the field's response): 6 s on 16 vCPUs (AMD EPYC).", "pydefect, image-charge correction: 1 s on 4 vCPUs (AMD EPYC).", "Its runs, timed or not, include those on its reference."]}}